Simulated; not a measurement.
{"what": "Modifying a surface, as before an etch: added HBr, on a rearranged form of bare monoclinic ZrO₂(001)", "coverage": "12 HBr molecules in the cell, which is 11.2 per nm², or 3 for each (1×1) cell of the unreconstructed face", "series": "The coverage changes, through 1, 3, 6, 9 and 12 in the cell.", "method": "Plane-wave PAW DFT in our DFT code, with a smooth cutoff centred on 570 eV, a Γ-centred 2×2 mesh, a dipole correction, and Gaussian smearing of 0.02 eV, extrapolated to zero. Slabs and gases were relaxed in r²SCAN+rVV10. RPBE, rev-vdW-DF2 and HSE06 are single points on the r²SCAN+rVV10 structures and lattice, and of those only rev-vdW-DF2 has dispersion. The cell keeps the untreated lattice, so a modified layer can be strained. Energies have no zero-point, thermal or spin–orbit terms, and none is a barrier. Each slab's energy had a search for lower electronic states, spin-polarised ones included (a lighter one in HSE06). Each gas is the lowest of a few shapes, in each functional's own lowest spin, which needn't be the measured ground state.", "starting_surface": "Zr₃₂O₆₄, over 107.3 Å². The slab was cut from the bulk crystal, with 4 trilayers, of which the lowest is held. Its back is bare and relaxed. All that, and any count in its name, describes the surface as it was first made. A further search with nothing added, on learned potentials and then in DFT, found a rearranged form, which is the start here. Its energy against the first, in eV a cell, is -0.31 in r²SCAN+rVV10, -0.10 in RPBE and -0.19 in rev-vdW-DF2. Back bonds broken: 2 Zr–O. New ones: 2 Zr–O. A real surface needn't have this form.", "search": "Basin hopping with short anneals, on the learned potentials PET-MAD-XS and PET-MAD-S (1.6), which have no spin, tried 13,873 structures, with the added atoms on the surface, in its bonds and beneath it. From the lowest, 200 more were tried on another learned potential. The lowest from a search that began on the surface as it was first made was a start and a candidate too. The lowest structures on like materials, at a neighbouring coverage (after a further search) and with other added elements were also tried here, first on a learned potential. The structure shown was missed by this coverage's own search, and made from the lowest on a material with other elements of the same groups. The surface's own atoms could move, but none was added or lost. A structure didn't count if a molecule had come off (but for a hydride that hydrogen bonds hold), if two like added atoms had bonded, if one lay among the held atoms, or if it stood over 6 Å above the starting top. DFT calculated 23 of them and relaxed 14, with PET-MAD-S choosing the optimiser's steps. The lowest in this cell needn't be the real surface's form, nor one that it can reach.", "known_errors": "This surface's values haven't been checked against measurements. On elemental metals, r²SCAN+rVV10 overbound 14 measured adatoms by a mean 12% of their bonds (0.41 eV), and RPBE erred by 5%. Against nine measured enthalpies of reactions among main-group gases, the bare electronic energies were off by a mean 2% (0.16 eV) in r²SCAN+rVV10, 8% in RPBE, 5% in rev-vdW-DF2 and 2% in HSE06. Against four of tungsten's fluorides, which also lack spin–orbit coupling, r²SCAN+rVV10 overbound by a mean 7% (0.9 eV). Removal energies haven't been checked against measurements, and aren't etch rates. They can jump by several eV between coverages, with how well the hole heals. Of about 1,600 whose remaining atoms another calculation also reached, a fifth were over 10% lower with the rest in its lowest known form. RPBE's removal energies can be far below the others'. In one test each on Si, TiN and HfO₂, relaxing the slabs in RPBE at its own volume raised them by 1, 5 and 19% (up to 0.65 eV), which closed under a fifth of that difference. A second search, twice as hard and from another seed, ended over 0.05 eV a cell above or below the first in 3 of 78 plain overlayers, and in 33 of 76 rebuilt layers. Those 33 differed by a median 3% of the mean reaction energy (0.04 eV), and four by over 10%. On the same structures and one k-point, VASP differed from our DFT code by a mean 0.7% in both 173 reaction energies (0.01 eV) and 100 removal energies (0.03 eV). Lower structures can still have been missed. A rebuilt layer's shift of levels depends on the structure that its search ended in, which all the methods share. In 76 such layers a second search moved it by a mean 22% (0.24 eV) in r²SCAN+rVV10, and by up to 2 eV, with a change of sign. It moved 78 plain overlayers' shifts by a mean 4%, and seven of those by 0.05 to 0.5 eV.", "lowest_structure_in_r²SCAN+rVV10": "Back bonds broken in the cell: 10. Added atoms that lie beneath a neighbour, other than H on N, O or a halogen: 3. Atoms other than H, N, O, S and halogens that lie over 1.2 Å from the starting places that they best match: 2 Zr (up to 5.0 Å; 2 lifted by over 1.5 Å, and at most 4.3). Still whole: 0 of the 12 HBr. New bonds among the surface's own atoms: 3 Zr–O. Formed, and still on the surface: 2 H₂O (2 bonded to an atom of the surface).", "reaction_energies_eV (negative is downhill)": [{"reaction": "HBr(g) → HBr(surface, split or whole)", "mean_from_the_starting_surface": {"r²SCAN+rVV10": -1.26, "RPBE": -0.53, "rev-vdW-DF2": -1.07, "HSE06": -0.96}, "methods_on_its_sign": "they agree", "mean_from_9_to_12_in_the_cell": {"r²SCAN+rVV10": -0.67, "RPBE": -0.32, "rev-vdW-DF2": -0.56, "HSE06": -0.53}}], "taking_off_an_atom": {"about": "The energy to take one atom of the surface into the gas, alone or with ligands from within 5 Å. PET-MAD-S ranked up to 12 unlike atoms that have enough within that reach, mostly with only their own and the nearest others, and DFT relaxed what the easiest of those left behind. That had no further search, so each value is an upper bound on its reaction's energy in this cell. A lone atom was taken from a modified site. Bonds and moves are net changes, since a like atom can drop into the hole. Only these products were tried.", "from_this_surface": [{"leaves_as": "ZrBr₄(g)", "its_unpaired_electrons_in_r²SCAN+rVV10": 0, "energy_eV": {"r²SCAN+rVV10": 2.36, "RPBE": -0.38, "rev-vdW-DF2": 2.01, "HSE06": 0.9}, "methods_on_the_sign": "they disagree, though the two with dispersion agree", "bonds_cut": {"Zr–O": 2, "Zr–Br": 2}, "net_bonds_gained_by_the_rest": {"Zr–O": 1}, "its_ligands": "It had 4 of its 4 ligands already.", "atoms_tried": 2, "largest_move_of_the_rest_Å": 3.37, "with_the_rest_in_its_lowest_known_form": {"about": "Another calculation reached a lower structure of the remaining atoms, by taking ZrBr₄ off the surface with added HBr (12 in the cell), in another structure of that surface. Getting there from this one may take several hops, which weren't calculated.", "energy_eV": {"r²SCAN+rVV10": 1.76, "RPBE": -1.01, "rev-vdW-DF2": 1.39, "HSE06": 0.31}}}, {"leaves_as": "H₂O(g)", "its_unpaired_electrons_in_r²SCAN+rVV10": 0, "energy_eV": {"r²SCAN+rVV10": 1.2, "RPBE": 0.36, "rev-vdW-DF2": 1.01, "HSE06": 0.85}, "methods_on_the_sign": "they agree", "bonds_cut": {"Zr–O": 1}, "its_ligands": "It had 2 of its 2 ligands already.", "atoms_tried": 6, "largest_move_of_the_rest_Å": 1.1}]}, "the_modified_layer": {"about": "All in r²SCAN+rVV10, as means over each group. For the surface's own atoms, two numbers are the values before and after the modification. Bonds are judged by distance. A back bond joins two of the starting surface's atoms, other than H and terminal groups, and counts as broken once it's 25% longer or another atom has gone into it. ICOHP (more negative for a stronger covalent bond, and not a bond energy) and the bond order ICOBI come from our DFT code's own, still provisional projection, and compare only between bonds of the same elements. Bader's charges are left out where their basins are in doubt. Löwdin's depend on the projection, and show only trends.", "added_atoms": [{"atoms": "8 Br, bonded to 1 Zr", "height_over_those_Å": 1.46, "Bader_charge_e": -0.6, "Löwdin_charge_e": -0.31, "Br–Zr": {"length_Å": 2.608, "range_Å": [2.49, 2.81], "ICOHP_eV": -4.04, "ICOBI": 0.83}}, {"atoms": "3 Br, bonded to 2 Zr, with at least one of those over 0.6 Å above it", "height_over_those_Å": 0.43, "Bader_charge_e": -0.65, "Löwdin_charge_e": -0.33, "Br–Zr": {"length_Å": 2.846, "range_Å": [2.62, 2.99], "ICOHP_eV": -2.4, "ICOBI": 0.43}}, {"atoms": "1 Br, bonded to 2 Zr", "height_over_those_Å": 1.22, "Bader_charge_e": -0.6, "Löwdin_charge_e": -0.25, "Br–Zr": {"length_Å": 2.756, "range_Å": [2.67, 2.84], "ICOHP_eV": -2.72, "ICOBI": 0.5}}, {"atoms": "12 H, bonded to 1 O", "height_over_those_Å": 0.45, "Bader_charge_e": 0.62, "Löwdin_charge_e": 0.39, "H–O": {"length_Å": 0.976, "ICOHP_eV": -9.02, "ICOBI": 0.73}}], "lowest_and_highest_added_atom_over_the_starting_top_Å": [-1.56, 5.3], "mean_distance_to_the_nearest_like_added_atom_Å": {"H": 2.39, "Br": 3.55}, "the_surface's_atoms": [{"atoms": "8 O, bonded to 1 H of the added atoms", "rise_Å": -0.14, "Bader_charge_e": [-1.29, -1.3], "change_of_Löwdin_charge_e": 0.01, "back_bonds_an_atom": {"before": 2.5, "kept": 1.9, "broken": 0.6, "new": {"Zr": 0.2}}, "kept_back_bonds": {"to": "Zr", "length_Å": [2.07, 2.152], "ICOHP_eV": [-5.34, -4.04], "ICOBI": [0.74, 0.513]}}, {"atoms": "2 lifted O, bonded to 2 H of the added atoms", "rise_Å": 3.0, "Bader_charge_e": [-1.23, -1.26], "change_of_Löwdin_charge_e": 0.01, "back_bonds_an_atom": {"before": 2.0, "kept": 1.0, "broken": 1.0}, "kept_back_bonds": {"to": "Zr", "length_Å": [1.933, 2.227], "ICOHP_eV": [-7.13, -3.16], "ICOBI": [1.063, 0.4]}}, {"atoms": "5 Zr, bonded to 1 Br of the added atoms", "rise_Å": -0.07, "Bader_charge_e": [2.61, 2.67], "change_of_Löwdin_charge_e": 0.02, "back_bonds_an_atom": {"before": 5.6, "kept": 5.4, "broken": 0.2, "new": {"O": 0.4}}, "kept_back_bonds": {"to": "O", "length_Å": [2.117, 2.126], "ICOHP_eV": [-4.73, -4.34], "ICOBI": [0.642, 0.567]}}, {"atoms": "1 Zr, bonded to 2 Br of the added atoms", "rise_Å": -0.08, "Bader_charge_e": [2.63, 2.61], "change_of_Löwdin_charge_e": -0.09, "back_bonds_an_atom": {"before": 6.0, "kept": 5.0, "broken": 1.0}, "kept_back_bonds": {"to": "O", "length_Å": [2.143, 2.133], "ICOHP_eV": [-4.25, -4.24], "ICOBI": [0.564, 0.566]}}, {"atoms": "1 lifted Zr, bonded to 4 Br of the added atoms", "rise_Å": 3.13, "Bader_charge_e": [2.61, 2.39], "change_of_Löwdin_charge_e": -0.39, "back_bonds_an_atom": {"before": 5.0, "kept": 1.0, "broken": 4.0, "new": {"O": 1.0}}, "kept_back_bonds": {"to": "O", "length_Å": [1.934, 2.22], "ICOHP_eV": [-7.01, -3.23], "ICOBI": [1.044, 0.413]}}, {"atoms": "1 lifted Zr, bonded to 5 Br of the added atoms", "rise_Å": 4.27, "Bader_charge_e": [2.59, 2.31], "change_of_Löwdin_charge_e": -0.42, "back_bonds_an_atom": {"before": 5.0, "kept": 1.0, "broken": 4.0}, "kept_back_bonds": {"to": "O", "length_Å": [1.931, 2.234], "ICOHP_eV": [-7.26, -3.09], "ICOBI": [1.082, 0.387]}}], "broken_back_bonds_in_the_cell": 10}, "levels_eV": {"about": "The edges are the highest filled and lowest empty levels on the mesh, from the vacuum over the top face. The whole slab's are often states of its untreated back, so the upper half's take only levels with a third or more of their weight above about the starting slab's middle, and can jump by 1 eV or more as a level crosses that share. They are a thin slab's, which may be surface states, and aren't the bulk's ionisation energy or electron affinity.", "edges": {"r²SCAN+rVV10": {"before": {"whole_slab": [-7.68, -3.7], "upper_half": [-8.02, -3.51]}, "after": {"whole_slab": [-7.51, -4.17], "upper_half": [-7.51, -4.14]}}, "HSE06": {"before": {"whole_slab": [-8.43, -3.37], "upper_half": [-8.76, -3.16]}, "after": {"whole_slab": [-8.0, -3.83], "upper_half": [-8.0, -3.83]}}}, "rise_of_the_vacuum_level_over_the_held_atoms'_potential": {"r²SCAN+rVV10": 0.47, "RPBE": 0.52, "rev-vdW-DF2": 0.36, "HSE06": 0.46}}, "other_structures": {"others_that_r²SCAN+rVV10_relaxed_to_within_0.01_to_0.2_eV_a_cell": 2, "some_with_other_sites_or_bonds (which needn't be the next lowest)": [{"r²SCAN+rVV10_energy_above_this_one_eV_a_cell": 0.16, "added_atoms": "12 H bonded to 1 O; 8 Br bonded to 1 Zr; 4 Br bonded to 2 Zr, with at least one of those over 0.6 Å above it. Broken bonds of the surface's own: 10. New ones: 2."}, {"r²SCAN+rVV10_energy_above_this_one_eV_a_cell": 3.64, "added_atoms": "7 H bonded to 1 O; 5 Br bonded to 1 H; 5 H bonded to 1 Br; 3 Br bonded to 1 Zr; 3 Br bonded to 2 Zr; 1 Br held by hydrogen bonds alone. Broken bonds of the surface's own: 0."}]}, "structure": {"about": "Relaxed in r²SCAN+rVV10, in Cartesian Å, and without its 52 deepest atoms.", "cell": [[10.255, 0.0, 0.0], [0.0, 10.464, 0.0], [0.0, 0.0, 29.0]], "added": ["Br 9.13 1.53 17.37", "Br 1.89 6.07 16.43", "Br 8.43 5.07 16.16", "H 1.14 4.09 15.48", "Br 2.52 9.56 15.14", "H 5.00 8.59 15.10", "Br 6.38 2.11 14.75", "H 1.39 2.83 14.53", "H 5.60 7.27 14.47", "Br 3.93 4.82 13.95", "Br 9.67 0.52 13.92", "Br 0.29 7.14 13.41", "Br 7.00 6.55 13.08", "H 8.24 8.79 12.98", "Br 2.71 1.71 12.82", "H 7.24 1.19 12.79", "Br 8.95 3.83 12.62", "H 1.32 4.83 12.35", "H 6.14 4.75 12.30", "Br 5.18 9.58 12.20", "H 1.27 10.21 12.20", "H 5.05 1.00 10.93", "H 9.83 6.06 10.80", "H 3.81 9.53 10.51"], "others": ["Zr 8.82 2.78 15.24", "O 0.73 3.29 15.07", "O 4.83 7.65 14.96", "Zr 2.76 7.20 14.27", "O 3.01 7.13 12.19", "O 8.28 8.92 12.03", "O 7.49 1.22 11.85", "O 5.68 4.27 11.57", "O 1.84 4.64 11.55", "O 0.82 9.72 11.49", "Zr 3.89 5.43 11.18", "Zr 9.09 0.17 11.07", "Zr 1.62 7.90 10.84", "Zr 6.90 7.95 10.69", "Zr 6.97 2.90 10.65", "Zr 1.78 2.72 10.59", "O 0.05 1.70 10.44", "O 5.19 6.78 10.37", "O 5.25 1.74 10.34", "O 10.25 6.79 10.34", "O 3.20 9.10 9.87", "O 3.38 3.96 9.76", "O 8.42 9.23 9.67", "O 8.37 3.92 9.60", "O 2.78 6.51 9.52", "O 8.00 1.28 9.42", "O 7.83 6.66 9.36", "O 2.75 1.38 9.36", "O 5.95 8.89 9.06", "O 0.89 8.74 8.99", "O 0.88 3.64 8.94", "O 6.00 3.61 8.90", "Zr 4.39 7.60 8.54", "Zr 4.38 2.38 8.49", "Zr 9.48 2.46 8.47", "Zr 9.47 7.60 8.44", "Zr 2.08 10.22 8.18", "Zr 7.28 5.00 8.12", "Zr 2.13 5.01 8.11", "Zr 7.24 10.23 8.10", "O 0.45 0.94 7.74", "O 5.61 6.23 7.69", "O 5.63 0.98 7.68", "O 0.49 6.21 7.67"]}, "run_times": ["r²SCAN+rVV10 relaxation of the starting surface in our DFT code, with other functionals' single points, 2 runs (96 atoms): 742 to 1,550 s each on 16 vCPUs (Intel Xeon).", "r²SCAN+rVV10 relaxations of a gas in our DFT code, with other functionals' single points, 3 runs (2 to 5 atoms): 222 to 800 s each on 8 vCPUs (AMD EPYC, Intel Xeon).", "relaxations with the treatment undone, on the learned potential PET-MAD-S (1.6): 32 s on 16 vCPUs (AMD EPYC 9755).", "HSE06 single points in our DFT code, from r²SCAN+rVV10's states (96 atoms): 938 s on 32 vCPUs (Intel Xeon).", "basin hopping on the learned potentials PET-MAD-XS and PET-MAD-S (1.6), 4 runs (120 atoms): 2,502 to 3,300 s each on 16 vCPUs (AMD EPYC, Intel Xeon).", "random changes to structures, with no calculation: 7 s on 4 vCPUs (AMD EPYC).", "relaxations with a learned potential, and not DFT, 5 runs (120 atoms): 1 to 33 s each on one shared H100.", "r²SCAN+rVV10 relaxations of a coverage's candidates in our DFT code, with other functionals' single points, 2 runs (120 atoms): 719 to 3,103 s each on 16 vCPUs (AMD EPYC, Intel Xeon 6975P-C).", "r²SCAN+rVV10 relaxations of the surfaces that products leave behind, in our DFT code, with other functionals' single points (115 atoms): 3,085 s on 16 vCPUs (AMD EPYC 9755).", "HSE06 single points in our DFT code, from r²SCAN+rVV10's states (120 atoms): 122 s on one H100."]}